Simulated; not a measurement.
{"formula": "LiBa4Ta3O12", "space_group": "P6_3mc", "property": "the electronic and static permittivities, Born charges and optical vibrations at Γ", "method": {"name": "the dielectric response, starting from the crystal as relaxed in PBE0", "program": "our DFT code", "run_in": "PBE0", "by_quantity": ["birefringence: PBE0, of the electrons alone, at long wavelengths; in size", "refractive index: PBE0, of the electrons alone, at long wavelengths"], "in_general": "Perturbation theory gives the electronic permittivity and, except in most magnets, the Born charges. Where it can't take the ground state's functional, another stands in. Harmonic vibrations give the ions' part. Against measurements, r²SCAN's electronic permittivity was typically 5% off (HSE06's 2%), at worst 31% high or 66% low, and the top frequency 3%. Across 120 crystals, r²SCAN's static permittivity was typically 4% off below 20, and 21% above. Our DFT code gives the electrons' response and force constants. A repeat uses VASP. Our own scripts take slopes where runs give only forces or Berry phases, impose symmetry and sum rules, find the modes, and apply Gonze and Lee's formulas.", "caveats": ["Our DFT code calculated the response to a field and the vibrations at Γ by perturbation theory in PBE0, for the relaxed crystal. The force constants come from a coarser k-mesh than usual, and are corrected by the change that r²SCAN shows between the two. The field's k-mesh was a little too coarse. So the response is corrected by two thirds of the change that r²SCAN shows from that mesh to a converged one, since HSE06's electronic permittivity changed by about that share in our tests.", "Those differ slightly, which adds to the error of any difference between the runs, and can by itself fail a check."]}, "structure": {"cell": {"a": 5.79, "c": 19.134}, "sites": [["Li", "2a", 0, 0, 0.0246], ["Ba", "2a", 0, 0, 0.1862], ["Ba", "2b", "1/3", "2/3", 0.0435], ["Ba", "2b", "1/3", "2/3", 0.4417], ["Ba", "2b", "1/3", "2/3", 0.8201], ["Ta", "2a", 0, 0, 0.3796], ["Ta", "2b", "1/3", "2/3", 0.25], ["Ta", "2b", "1/3", "2/3", 0.6236], ["O", "6c", 0.1693, 0.8307, 0.3104], ["O", "6c", 0.1738, 0.8262, 0.5718], ["O", "6c", 0.1589, 0.8411, 0.9313], ["O", "6c", 0.4987, 0.5013, 0.193]], "relaxed_in": "PBE0", "starting_structure": "a measured one from the Crystallography Open Database"}, "values": {"electronic_permittivity": 4.1, "static_permittivity": 38.7, "refractive_index": 2.024, "birefringence": 0.059, "lowest_optical_vibration_at_Γ_in_cm⁻¹": 34, "highest_vibration_at_Γ_without_the_longitudinal_shift_in_cm⁻¹": 863, "highest_vibration_at_Γ_with_the_longitudinal_shift_in_cm⁻¹": 863}, "notes_on_the_results": {"notes": ["Our DFT code calculated the response to a field and the vibrations at Γ by perturbation theory in PBE0, for the relaxed crystal. The force constants come from a coarser k-mesh than usual, and are corrected by the change that r²SCAN shows between the two. The field's k-mesh was a little too coarse. So the response is corrected by two thirds of the change that r²SCAN shows from that mesh to a converged one, since HSE06's electronic permittivity changed by about that share in our tests. Uncorrected, its mean is 4.08.", "Electronic permittivity ε∞, with the ions held: 4.17 in the plane of a and b and 3.94 along c, with a mean of 4.10. Well below the gap and above the vibrations, the mean gives a refractive index of 2.024, and the birefringence is 0.059, with the lower index for a field along c.", "Born charges in e, as means over directions, with their range over an element's sites: Li +1.28, Ba +2.69 to +3.02, Ta +6.13 to +7.10, O −2.86 to −2.43.", "Static permittivity, with the ions free and the cell held: 44.7 in the plane of a and b and 26.5 along c, with a mean of 38.7. Of the 34.6 that the ions add to the mean, 11.2 comes from the vibration at 183 cm⁻¹ (kinetic energy 71% O and 27% Ta), 7.14 from that at 126 cm⁻¹ (66% Ba, 21% O and 13% Ta) and 5.17 from that at 79 cm⁻¹ (78% Ba, 11% Ta and 10% O). The lowest vibration that adds 0.1 or more is at 76 cm⁻¹ (61% Ba and 31% Ta), and adds 0.19. The polar vibrations' mean frequency, weighted by what each adds and taken over inverse squares, is 126 cm⁻¹.", "Optical vibrations at Γ, without the longitudinal shift, run from 34 to 863 cm⁻¹, and number 117. The lowest one's kinetic energy is 50% Ta, 34% Ba and 16% O, and the highest one's 99% O. With the field that a long polar wave brings, the polar vibrations reach 861 cm⁻¹ at most, so the highest frequency is still the 863 of one that isn't polar."]}, "run_times": {"this_calculation": ["Our DFT code, PBE0 DFPT Γ-point phonons with their ground state (40 atoms, 9 k-points): 31 min on 32 vCPUs (AMD EPYC).", "Our DFT code, r²SCAN DFPT Γ-point phonons with their ground state, 2 runs (40 atoms): 72 s (9 k-points) and 6.5 min (32 k-points) on 16 vCPUs.", "Our DFT code, PBE0 single point (40 atoms, 9 k-points): 54 s on 16 vCPUs (Intel Xeon).", "Our DFT code, PBE0 DFPT permittivity and Born charges with their ground state (40 atoms, 9 k-points): 3.3 min on 32 vCPUs (AMD EPYC).", "Our DFT code, r²SCAN DFPT permittivity and Born charges with their ground state (40 atoms, 9 k-points): 50 s on 16 vCPUs (AMD EPYC).", "Our DFT code, r²SCAN DFPT permittivity and Born charges with their ground state (40 atoms, 32 k-points, 32-point k-mesh for the density and further k-points of its own for the field's response): 61 s on 16 vCPUs (Intel Xeon).", "Together these used 21 vCPU-hours."]}}